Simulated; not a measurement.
{"material": "Mg₅Ga₂ on AlN(0001)", "family": "contacts to nitride semiconductors", "design": {"semiconductor": "AlN", "face": "(0001)", "contact": "Mg5Ga2"}, "name": "Mg₅Ga₂ on AlN(0001)", "semiconductor": "AlN", "semiconductor_face": "(0001)", "contact": "Mg5Ga2", "contact_structure": "relaxed from COD 1522852", "contact_space_group": "Ibam", "spin": "none, so any magnetic order is left out", "terminating_element": null, "segregated_element": null, "method": "Periodic cells of alternating semiconductor and contact, each with two interfaces and its own orientation of the contact, which takes the strain. The learned potential PET-MAD chose each cell's endings and arrangement. Our DFT code then relaxed all but the semiconductor's middle in r²SCAN (PAW, 480 eV). A barrier joins r²SCAN's Fermi level to the bulk's HSE06 band edges through the electrostatic potential in that middle, with spin–orbit coupling in the valence edge. It is the named face's, and the interface energy is the mean of that face's and the opposite one's. The interface energy is against the bulk semiconductor and the strained contact, whose strain energy is the learned potential's, at the chemical potentials given, which are in the middle of any range that is left free, and against the pure element for any added atoms. That with no reservoir has each cell at the potentials that favour it least, of those that the two crystals allow. A relaxation has settled once its forces are under 0.12 eV/Å and the next step promises under 0.03 eV, or once they are under 0.35 eV/Å and two steps have gained under 0.03 eV.", "check_against_measurements": {"summary": "This method failed its comparison with measurements on such contacts. Against published electron barriers of 13 contacts on GaN and AlN, it was 1.16 eV off (root mean square), though studies of n-type and p-type layers differ by more than that among themselves. Within one study, the difference between two contacts was 1.00 eV off, which is worse than the 0.42 eV of predicting none. AlGaN₂, BN, most compounds and interface energies are unchecked. That comparison came before the search was made to favour stoichiometric faces, and a rerun of most of its cases was still worse than predicting none. The calculated gaps of GaN and AlN are 3.15 and 5.61 eV, against a measured 3.43 (Liu et al., MRS Proceedings) and 6.02 (Physical Review B 82, 075208, 2010). So these values are this method's, and aren't known to be a real contact's.", "properties": {}}, "notes": ["with one cell, the barrier is that of the arrangement found, and another search could give a different one", "on this polar face the barrier is rough, as the potential's slope in the semiconductor's middle is followed in a straight line to the face", "every interface is clean and at 0 K; the search lets the outer 3 to 4 Å of each crystal mix, which for a reactive metal can take up most or all of the contact, as that may be only 11 Å thick", "the search is short and can miss the lowest arrangement, and the barriers have no image lowering or band bending", "the k-mesh is shifted to leave out the zone's centre, so states at a band's very edge aren't sampled; a negative barrier means that the Fermi level lies in the band, and its size is rough", "VASP supplied the band edges' small steps from the k-mesh to the true extrema, and the spin–orbit shift", "in choosing the cells, any more or less N than a stoichiometric face has was priced at whichever end of the semiconductor's range of chemical potentials favours it least", "the search could add or remove outer atoms, so the element that meets the contact needn't be the one that usually ends this face"], "electron_barrier_eV": 2.35, "hole_barrier_eV": 3.26, "hse06_band_gap_eV": 5.61, "interface_energy_J_per_m2": 1.46, "interface_energy_with_no_reservoir_J_per_m2": 1.52, "values_are": "means over the cells", "cells_without_a_result": 0, "barrier_standard_error_eV": 0.27, "barrier_standard_error_is": "from the 0.27 eV by which such a contact's cells usually scatter", "chemical_potentials_against_the_elements_eV": {"Al": -1.63, "N": -1.63, "Mg": -0.1, "Ga": -0.25}, "cells": [{"contact_face": "(121)", "contact_strains_percent": [5.9, -5.1], "area_angstrom2": 75.2, "formula": "Al81Ga17Mg37N81", "electron_barrier_eV": 2.35, "hole_barrier_eV": 3.26, "interface_energy_J_per_m2": 1.46, "rough_electron_barrier_at_the_opposite_face_eV": 2.02, "k_mesh": [4, 4, 1], "largest_force_eV_per_angstrom": 0.078, "relaxation_settled": true, "thickest_mixed_layer_angstrom": 0.0, "contact_atoms": 54, "contact_atoms_over_3.6_angstrom_from_the_semiconductors": 37, "structure_from_the_learned_potential": {"lattice_angstrom": [[-1.553, 8.069, 0.0], [-9.318, 0.0, 0.0], [-1.347, 0.484, 37.525]], "species": ["Ga", "Ga", "Ga", "Ga", "Mg", "Mg", "Mg", "Mg", "Mg", "Mg", "Mg", "N", "N", "N", "N", "N", "N", "N", "N", "N", "Al", "Al", "Al", "Al", "Al", "Al", "Al", "Al", "Al", "N", "N", "N", "N", "N", "N", "N", "N", "N", "Al", "Al", "Al", "Al", "Al", "Al", "Al", "Al", "Al", "N", "N", "N", "N", "N", "N", "N", "N", "N", "Al", "Al", "Al", "Al", "Al", "Al", "Al", "Al", "Al", "N", "N", "N", "N", "N", "N", "N", "N", "N", "Al", "Al", "Al", "Al", "Al", "Al", "Al", "Al", "Al", "N", "N", "N", "N", "N", "N", "N", "N", "N", "Al", "Al", "Al", "Al", "Al", "Al", "Al", "Al", "Al", "N", "N", "N", "N", "N", "N", "N", "N", "N", "Al", "Al", "Al", "Al", "Al", "Al", "Al", "Al", "Al", "N", "N", "N", "N", "N", "N", "N", "N", "N", "Al", "Al", "Al", "Al", "Al", "Al", "Al", "Al", "Al", "N", "N", "N", "N", "N", "N", "N", "N", "N", "Al", "Al", "Al", "Al", "Al", "Al", "Al", "Al", "Al", "N", "N", "N", "N", "N", "N", "N", "N", "N", "Al", "Al", "Al", "Al", "Al", "Al", "Al", "Al", "Al", "Ga", "Ga", "Ga", "Ga", "Ga", "Mg", "Mg", "Mg", "Mg", "Mg", "Mg", "Mg", "Mg", "Mg", "Mg", "Ga", "Ga", "Ga", "Ga", "Mg", "Mg", "Mg", "Mg", "Mg", "Mg", "Mg", "Mg", "Mg", "Mg", "Ga", "Ga", "Ga", "Ga", "Mg", "Mg", "Mg", "Mg", "Mg", "Mg", "Mg", "Mg", "Mg", "Mg"], "cartesian_positions_angstrom": [[-6.429, 1.933, -13.922], [-9.847, 5.944, -13.691], [-2.177, 2.393, -13.828], [-5.274, 6.346, -13.626], [-2.962, 5.322, -12.367], [-7.687, 6.254, -11.912], [-4.536, 0.967, -11.944], [-7.829, 0.798, -11.891], [-6.098, 3.662, -11.83], [-9.503, 3.695, -11.756], [-1.561, 0.909, -11.676], [-7.777, 8.024, -10.466], [-7.771, 2.671, -10.371], [-9.315, 0.071, -10.364], [-4.723, 2.674, -10.375], [-3.095, 0.112, -10.369], [-6.266, 5.325, -10.361], [-9.278, 5.304, -10.287], [-3.096, 5.38, -10.289], [-1.49, 2.691, -10.279], [-6.154, 7.149, -9.735], [-9.363, 7.106, -9.705], [-3.109, 7.161, -9.697], [-4.643, 4.497, -9.698], [-6.224, 1.758, -9.664], [-3.119, 1.892, -9.652], [-1.575, 4.499, -9.626], [-7.759, 4.45, -9.588], [-9.291, 1.809, -9.571], [-6.205, 7.17, -7.845], [-9.322, 7.164, -7.822], [-3.107, 7.184, -7.811], [-4.664, 4.482, -7.808], [-6.218, 1.772, -7.798], [-3.112, 1.82, -7.782], [-1.557, 4.488, -7.757], [-7.755, 4.461, -7.736], [-9.306, 1.793, -7.727], [-3.108, 0.013, -7.192], [-7.763, 8.049, -7.186], [-3.116, 5.388, -7.173], [-6.202, 5.384, -7.172], [-4.669, 2.696, -7.169], [-1.552, 8.057, -7.162], [-9.318, 5.375, -7.16], [-1.556, 2.698, -7.146], [-7.753, 2.676, -7.125], [-7.763, 8.062, -5.298], [-7.758, 2.684, -5.259], [-9.316, 5.38, -5.279], [-4.662, 8.071, -5.3], [-4.665, 2.691, -5.287], [-6.208, 5.385, -5.288], [0.001, -0.008, -5.282], [-1.554, 2.689, -5.27], [-3.112, 5.382, -5.287], [-9.317, 7.17, -4.669], [-9.319, 1.788, -4.667], [-1.556, 4.486, -4.671], [-6.209, 7.174, -4.674], [-6.208, 1.786, -4.667], [-7.761, 4.485, -4.67], [-3.11, 7.173, -4.674], [-3.109, 1.793, -4.673], [-4.66, 4.485, -4.671], [-9.318, 7.173, -2.781], [-9.318, 1.793, -2.781], [-1.553, 4.483, -2.781], [-6.212, 7.173, -2.781], [-6.212, 1.793, -2.781], [-7.765, 4.483, -2.781], [-3.106, 7.173, -2.781], [-3.106, 1.793, -2.781], [-4.659, 4.483, -2.781], [-7.765, 8.069, -2.193], [-7.765, 2.69, -2.193], [-9.318, 5.38, -2.193], [-4.659, 8.069, -2.193], [-4.659, 2.69, -2.193], [-6.212, 5.38, -2.193], [0.0, 0.0, -2.193], [-1.553, 2.69, -2.193], [-3.106, 5.38, -2.193], [-7.765, 8.069, -0.294], [-7.765, 2.69, -0.294], [-9.318, 5.38, -0.294], [-4.659, 8.069, -0.294], [-4.659, 2.69, -0.294], [-6.212, 5.38, -0.294], [0.0, 0.0, -0.294], [-1.553, 2.69, -0.294], [-3.106, 5.38, -0.294], [-9.318, 7.173, 0.294], [-9.318, 1.793, 0.294], [-1.553, 4.483, 0.294], [-6.212, 7.173, 0.294], [-6.212, 1.793, 0.294], [-7.765, 4.483, 0.294], [-3.106, 7.173, 0.294], [-3.106, 1.793, 0.294], [-4.659, 4.483, 0.294], [-9.318, 7.173, 2.193], [-9.318, 1.793, 2.193], [-1.553, 4.483, 2.193], [-6.212, 7.173, 2.193], [-6.212, 1.793, 2.193], [-7.765, 4.483, 2.193], [-3.106, 7.173, 2.193], [-3.106, 1.793, 2.193], [-4.659, 4.483, 2.193], [-7.765, 8.069, 2.781], [-7.765, 2.69, 2.781], [-9.318, 5.38, 2.781], [-4.659, 8.069, 2.781], [-4.659, 2.69, 2.781], [-6.212, 5.38, 2.781], [0.0, 0.0, 2.781], [-1.553, 2.69, 2.781], [-3.106, 5.38, 2.781], [-7.768, 8.067, 4.69], [-7.762, 2.69, 4.694], [-9.317, 5.385, 4.688], [-4.661, 8.067, 4.69], [-4.662, 2.693, 4.688], [-6.211, 5.383, 4.698], [0.003, -0.01, 4.692], [-1.551, 2.693, 4.692], [-3.107, 5.378, 4.69], [-9.313, 7.171, 5.279], [-9.316, 1.783, 5.245], [-1.549, 4.493, 5.257], [-6.218, 7.179, 5.266], [-6.208, 1.786, 5.259], [-7.769, 4.489, 5.256], [-3.107, 7.169, 5.259], [-3.11, 1.793, 5.244], [-4.658, 4.484, 5.262], [-9.315, 1.773, 7.153], [-3.112, 1.797, 7.152], [-7.77, 4.493, 7.172], [-3.112, 7.162, 7.178], [-1.545, 4.5, 7.177], [-6.202, 1.784, 7.179], [-4.657, 4.486, 7.196], [-6.222, 7.189, 7.19], [-9.309, 7.169, 7.217], [-1.549, 2.69, 7.669], [-7.764, 2.689, 7.683], [-3.104, 0.011, 7.721], [-6.22, 5.395, 7.72], [-4.655, 2.684, 7.727], [-1.562, 8.053, 7.745], [-3.098, 5.378, 7.747], [-9.313, 5.375, 7.782], [-6.214, 0.008, 7.796], [-1.54, 2.685, 9.551], [-7.773, 2.688, 9.571], [-3.096, 0.037, 9.635], [-6.217, 5.411, 9.647], [-4.648, 2.694, 9.677], [-1.593, 8.033, 9.676], [-3.106, 5.358, 9.72], [-9.305, 5.35, 9.748], [-6.216, 0.028, 9.777], [-9.325, 1.79, 10.132], [-3.058, 1.823, 10.214], [-7.722, 4.441, 10.238], [-4.697, 4.488, 10.177], [-6.244, 1.86, 10.272], [-1.55, 4.421, 10.276], [-6.177, 7.201, 10.285], [-3.155, 7.16, 10.278], [-9.346, 7.164, 10.341], [-1.724, 2.916, 12.566], [-6.582, 3.387, 12.602], [-8.647, 1.722, 12.586], [-4.886, 6.974, 12.632], [-9.858, 7.276, 12.853], [-4.199, 1.736, 13.129], [-7.428, 6.116, 13.175], [-2.643, 5.448, 13.239], [-1.289, 0.353, 14.065], [-8.748, 3.659, 14.513], [-6.873, 1.144, 14.576], [-5.326, 4.247, 14.972], [-5.62, 7.343, 15.275], [-2.388, 3.07, 15.306], [-9.992, 6.567, 15.445], [-7.511, 5.514, 16.33], [-9.039, 1.45, 16.397], [-3.162, 5.767, 16.24], [-4.649, 1.762, 16.347], [-2.195, 0.566, 17.213], [-9.768, 4.103, 17.322], [-8.263, 8.025, 17.355], [-6.796, 3.075, 17.632], [-5.193, 6.11, 18.136], [-3.311, 3.671, 18.208], [-1.671, 6.638, 18.732], [-9.544, 1.64, 19.162], [-7.988, 5.567, 19.182], [-4.757, 1.129, 19.2], [-3.796, 7.972, 20.065], [-5.315, 4.038, 20.086], [-7.178, 0.099, 20.116], [-0.9, 4.223, 20.134], [-7.698, 3.017, 20.939], [-6.037, 6.689, 21.104], [-2.912, 2.443, 21.034], [-3.078, 5.515, 21.437], [-9.164, 0.471, 22.043], [-8.86, 6.113, 22.239], [-5.644, 1.127, 22.416], [-5.792, 4.251, 22.939], [-4.211, 8.139, 23.069], [-0.903, 3.477, 22.949]]}, "structure_relaxed_in_r2scan": {"lattice_angstrom": [[-1.553, 8.069, 0.0], [-9.318, 0.0, 0.0], [-1.341, 0.463, 37.479]], "species": ["Ga", "Ga", "Ga", "Ga", "Mg", "Mg", "Mg", "Mg", "Mg", "Mg", "Mg", "N", "N", "N", "N", "N", "N", "N", "N", "N", "Al", "Al", "Al", "Al", "Al", "Al", "Al", "Al", "Al", "N", "N", "N", "N", "N", "N", "N", "N", "N", "Al", "Al", "Al", "Al", "Al", "Al", "Al", "Al", "Al", "N", "N", "N", "N", "N", "N", "N", "N", "N", "Al", "Al", "Al", "Al", "Al", "Al", "Al", "Al", "Al", "N", "N", "N", "N", "N", "N", "N", "N", "N", "Al", "Al", "Al", "Al", "Al", "Al", "Al", "Al", "Al", "N", "N", "N", "N", "N", "N", "N", "N", "N", "Al", "Al", "Al", "Al", "Al", "Al", "Al", "Al", "Al", "N", "N", "N", "N", "N", "N", "N", "N", "N", "Al", "Al", "Al", "Al", "Al", "Al", "Al", "Al", "Al", "N", "N", "N", "N", "N", "N", "N", "N", "N", "Al", "Al", "Al", "Al", "Al", "Al", "Al", "Al", "Al", "N", "N", "N", "N", "N", "N", "N", "N", "N", "Al", "Al", "Al", "Al", "Al", "Al", "Al", "Al", "Al", "N", "N", "N", "N", "N", "N", "N", "N", "N", "Al", "Al", "Al", "Al", "Al", "Al", "Al", "Al", "Al", "Ga", "Ga", "Ga", "Ga", "Ga", "Mg", "Mg", "Mg", "Mg", "Mg", "Mg", "Mg", "Mg", "Mg", "Mg", "Ga", "Ga", "Ga", "Ga", "Mg", "Mg", "Mg", "Mg", "Mg", "Mg", "Mg", "Mg", "Mg", "Mg", "Ga", "Ga", "Ga", "Ga", "Mg", "Mg", "Mg", "Mg", "Mg", "Mg", "Mg", "Mg", "Mg", "Mg"], "cartesian_positions_angstrom": [[-6.417, 1.931, -13.904], [-9.856, 6.024, -13.628], [-2.164, 2.354, -13.788], [-5.261, 6.289, -13.609], [-2.96, 5.328, -12.351], [-7.63, 6.316, -11.987], [-4.488, 1.037, -12.01], [-7.866, 0.746, -11.977], [-6.095, 3.706, -11.875], [-9.53, 3.736, -11.789], [-1.555, 0.894, -11.674], [-7.777, 8.017, -10.418], [-7.766, 2.684, -10.31], [-9.318, 0.073, -10.315], [-4.716, 2.681, -10.335], [-3.087, 0.113, -10.31], [-6.264, 5.331, -10.31], [-9.292, 5.299, -10.218], [-3.097, 5.382, -10.239], [-1.491, 2.699, -10.224], [-6.158, 7.156, -9.738], [-9.36, 7.107, -9.713], [-3.107, 7.164, -9.687], [-4.648, 4.497, -9.696], [-6.227, 1.758, -9.686], [-3.116, 1.895, -9.646], [-1.577, 4.497, -9.61], [-7.762, 4.454, -9.587], [-9.285, 1.819, -9.575], [-6.205, 7.171, -7.818], [-9.321, 7.167, -7.797], [-3.107, 7.184, -7.779], [-4.665, 4.482, -7.78], [-6.216, 1.772, -7.783], [-3.114, 1.82, -7.754], [-1.561, 4.487, -7.719], [-7.756, 4.464, -7.708], [-9.305, 1.794, -7.704], [-3.109, 0.014, -7.199], [-7.762, 8.051, -7.197], [-3.118, 5.386, -7.176], [-6.204, 5.385, -7.181], [-4.672, 2.695, -7.176], [-1.55, 8.059, -7.17], [-9.318, 5.378, -7.171], [-1.555, 2.696, -7.152], [-7.749, 2.676, -7.137], [-7.763, 8.063, -5.289], [-7.757, 2.684, -5.251], [-9.316, 5.382, -5.269], [-4.662, 8.072, -5.289], [-4.666, 2.691, -5.276], [-6.208, 5.387, -5.278], [0.001, -0.008, -5.271], [-1.554, 2.689, -5.258], [-3.113, 5.383, -5.273], [-9.316, 7.17, -4.678], [-9.318, 1.789, -4.678], [-1.555, 4.487, -4.682], [-6.209, 7.175, -4.682], [-6.208, 1.785, -4.676], [-7.761, 4.485, -4.682], [-3.111, 7.174, -4.682], [-3.11, 1.794, -4.683], [-4.662, 4.485, -4.68], [-9.318, 7.173, -2.781], [-9.318, 1.793, -2.781], [-1.553, 4.483, -2.781], [-6.212, 7.173, -2.781], [-6.212, 1.793, -2.781], [-7.765, 4.483, -2.781], [-3.106, 7.173, -2.781], [-3.106, 1.793, -2.781], [-4.659, 4.483, -2.781], [-7.765, 8.069, -2.193], [-7.765, 2.69, -2.193], [-9.318, 5.38, -2.193], [-4.659, 8.069, -2.193], [-4.659, 2.69, -2.193], [-6.212, 5.38, -2.193], [0.0, 0.0, -2.193], [-1.553, 2.69, -2.193], [-3.106, 5.38, -2.193], [-7.765, 8.069, -0.294], [-7.765, 2.69, -0.294], [-9.318, 5.38, -0.294], [-4.659, 8.069, -0.294], [-4.659, 2.69, -0.294], [-6.212, 5.38, -0.294], [0.0, 0.0, -0.294], [-1.553, 2.69, -0.294], [-3.106, 5.38, -0.294], [-9.318, 7.173, 0.294], [-9.318, 1.793, 0.294], [-1.553, 4.483, 0.294], [-6.212, 7.173, 0.294], [-6.212, 1.793, 0.294], [-7.765, 4.483, 0.294], [-3.106, 7.173, 0.294], [-3.106, 1.793, 0.294], [-4.659, 4.483, 0.294], [-9.318, 7.173, 2.193], [-9.318, 1.793, 2.193], [-1.553, 4.483, 2.193], [-6.212, 7.173, 2.193], [-6.212, 1.793, 2.193], [-7.765, 4.483, 2.193], [-3.106, 7.173, 2.193], [-3.106, 1.793, 2.193], [-4.659, 4.483, 2.193], [-7.765, 8.069, 2.781], [-7.765, 2.69, 2.781], [-9.318, 5.38, 2.781], [-4.659, 8.069, 2.781], [-4.659, 2.69, 2.781], [-6.212, 5.38, 2.781], [0.0, 0.0, 2.781], [-1.553, 2.69, 2.781], [-3.106, 5.38, 2.781], [-7.769, 8.072, 4.681], [-7.762, 2.695, 4.683], [-9.318, 5.39, 4.678], [-4.662, 8.072, 4.68], [-4.663, 2.698, 4.677], [-6.21, 5.389, 4.685], [0.002, -0.006, 4.681], [-1.553, 2.698, 4.681], [-3.108, 5.381, 4.678], [-9.314, 7.175, 5.294], [-9.317, 1.788, 5.255], [-1.55, 4.499, 5.27], [-6.219, 7.183, 5.282], [-6.207, 1.791, 5.272], [-7.768, 4.496, 5.266], [-3.109, 7.171, 5.271], [-3.112, 1.799, 5.258], [-4.659, 4.489, 5.276], [-9.319, 1.781, 7.143], [-3.116, 1.807, 7.146], [-7.769, 4.505, 7.159], [-3.117, 7.168, 7.169], [-1.548, 4.51, 7.17], [-6.202, 1.793, 7.172], [-4.66, 4.494, 7.184], [-6.224, 7.196, 7.186], [-9.311, 7.176, 7.211], [-1.553, 2.701, 7.698], [-7.765, 2.701, 7.701], [-3.106, 0.02, 7.754], [-6.218, 5.4, 7.758], [-4.658, 2.698, 7.767], [-1.568, 8.06, 7.768], [-3.104, 5.384, 7.786], [-9.312, 5.38, 7.816], [-6.216, 0.018, 7.829], [-1.543, 2.701, 9.562], [-7.775, 2.705, 9.562], [-3.098, 0.054, 9.646], [-6.22, 5.422, 9.656], [-4.652, 2.714, 9.69], [-1.596, 8.048, 9.67], [-3.106, 5.37, 9.723], [-9.298, 5.359, 9.754], [-6.218, 0.039, 9.778], [-9.32, 1.804, 10.143], [-3.064, 1.842, 10.254], [-7.712, 4.444, 10.292], [-4.701, 4.512, 10.263], [-6.253, 1.877, 10.308], [-1.549, 4.436, 10.327], [-6.173, 7.207, 10.329], [-3.156, 7.169, 10.318], [-9.351, 7.175, 10.364], [-1.742, 2.922, 12.564], [-6.611, 3.351, 12.6], [-8.686, 1.698, 12.578], [-4.896, 6.979, 12.627], [-9.879, 7.253, 12.854], [-4.191, 1.731, 13.17], [-7.442, 6.106, 13.193], [-2.649, 5.429, 13.239], [-1.28, 0.33, 14.097], [-8.729, 3.626, 14.526], [-6.888, 1.094, 14.574], [-5.342, 4.217, 14.974], [-5.596, 7.311, 15.277], [-2.381, 3.055, 15.304], [-9.976, 6.522, 15.439], [-7.502, 5.47, 16.33], [-9.032, 1.425, 16.397], [-3.153, 5.742, 16.236], [-4.653, 1.739, 16.315], [-2.2, 0.569, 17.231], [-9.763, 4.055, 17.335], [-8.279, 7.989, 17.351], [-6.786, 3.028, 17.641], [-5.179, 6.079, 18.127], [-3.302, 3.636, 18.205], [-1.664, 6.605, 18.722], [-9.517, 1.598, 19.148], [-7.991, 5.526, 19.173], [-4.739, 1.066, 19.183], [-3.78, 7.926, 20.068], [-5.29, 4.015, 20.08], [-7.152, 0.039, 20.109], [-0.898, 4.186, 20.125], [-7.689, 2.992, 20.917], [-6.028, 6.645, 21.083], [-2.921, 2.415, 21.014], [-3.032, 5.504, 21.444], [-9.145, 0.427, 21.994], [-8.868, 6.041, 22.229], [-5.647, 1.064, 22.373], [-5.757, 4.221, 22.9], [-4.208, 8.103, 23.023], [-0.878, 3.377, 22.91]]}}], "notes_on_the_results": {"notes": ["the search could add or remove atoms at the chemical potentials given, as if from a reservoir, and the interface energy includes what that gained; had the two crystals been their only source, with pure elements left over, the same cells would give 1.52 J/m², or less if those elements reacted in turn"]}, "run_times": ["structure search with the learned potential PET-MAD (216 atoms): 1,394 s on 16 vCPUs (AMD EPYC).", "r²SCAN relaxation in our DFT code (216 atoms): 342 s on 16 vCPUs (Intel Xeon).", "r²SCAN single point in our DFT code (216 atoms): 1,270 s on 16 vCPUs (Intel Xeon)."]}